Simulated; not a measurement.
{"formula": "Sr6Mg7H26", "space_group": "C2/m", "property": "relaxed structure and formation energy", "method": {"name": "r²SCAN", "program": "dft", "known_error": "On compounds other than oxides and halides in our tests, it missed measured formation enthalpies by 0.06 eV per atom and volumes by 1.6% on average. Its competing phases and elements may have used any of our builds. Put on one zero, their energies agreed within 0.13 meV per atom in nine of ten, but about one magnetic run in fifty ended in another state."}, "notes": ["The hull is built from a list of measured and predicted phases of these elements, in the same method. Most of those were relaxed by a learned potential and then loosely by DFT, which in a few left the potential's cell as it was.", "The formation energy leaves out zero-point energy, which matters with so much hydrogen.", "A label such as Sr1 counts that element's sites, in the structure's order.", "The measured crystal that matches it was made under high pressure, and may be only metastable at normal pressure.", "The formation energy is relative to fcc Sr (ferromagnetic in r²SCAN, unlike the real metal; the moments lower that metal by about 8 meV per Sr atom), hcp Mg and H₂ molecules.", "Our list of phases has no other structure of this formula, so none was compared.", "The gap in r²SCAN is typically 20 to 30% too narrow, by our tests."], "caution": "Some of these results are doubtful; see the notes after them.", "values": {"formation_energy_eV_per_atom": -0.467, "energy_above_hull_meV_per_atom": 3, "cohesive_energy_eV_per_atom": 2.61, "band_gap_eV": 3.49, "gap_is_direct": false, "least_direct_gap_eV": 3.85, "density_g_per_cm3": 2.6, "volume_Å3_per_atom": 11.82, "magnetic_order": "none", "dimensions_of_bonding": 3, "is_polar": false, "nearest_neighbours_Å": {"Mg–H": 1.87, "Sr–H": 2.43}, "neighbours": {"Sr1": "10 H at 2.43 to 2.89 Å", "Sr2": "12 H at 2.50 to 3.14 Å [distorted SrH₁₂ anticuboctahedron]", "Sr3": "12 H at 2.44 to 3.07 Å [distorted SrH₁₂ cuboctahedron]", "Mg1, Mg2 and Mg4": "6 H at 1.87 to 2.02 Å [MgH₆ octahedron, angles 82 to 108°]", "Mg3": "6 H at 1.90 to 2.14 Å [MgH₆ octahedron, uneven bonds, angles 75 to 102°]", "H1": "2 Mg at 1.91 Å (92° apart) and 2 Sr at 2.65 and 3.14 Å", "H2": "2 Mg at 1.90 and 2.14 Å (158° apart) and 3 Sr (1 at 2.59 and 2 at 2.85 Å)", "H3": "1 Mg at 1.91 Å and 4 Sr (1 at 2.68, 1 at 2.71 and 2 at 2.84 Å)", "H4": "1 Mg at 1.87 Å and 3 Sr (1 at 2.44 and 2 at 2.89 Å)", "H5": "3 Mg (1 at 1.90 and 2 at 1.91 Å)", "H6": "2 Mg at 1.90 and 1.94 Å (123° apart) and 2 Sr at 2.61 and 2.68 Å", "H7": "2 Mg at 1.94 and 2.02 Å (164° apart) and 3 Sr (1 at 2.61, 1 at 2.90 and 1 at 3.07 Å)", "H8 and H9": "1 Mg at 1.92 to 1.93 Å and 3 Sr at 2.43 to 2.59 Å"}, "shortest_distances_of_other_pairs_Å": {"Mg–Mg": 2.74, "Sr–Mg": 3.36, "Sr–Sr": 3.81}, "lowest_mixture_of_other_formulas": [{"formula": "SrMgH4", "space_group": "Cmc2_1", "share_of_atoms": 0.923, "formation_energy_eV_per_atom": -0.487, "structure_is_from": "the Materials Project"}, {"formula": "MgH2", "space_group": "P4_2/mnm", "share_of_atoms": 0.077, "formation_energy_eV_per_atom": -0.265, "structure_is_from": "the Materials Project"}], "energy_above_that_mixture_meV_per_atom": 3}, "structure": {"cell": {"a": 18.14, "b": 5.618, "c": 11.55, "beta": 128.45}, "sites": [["Sr", "4i", 0.1443, 0, 0.4064], ["Sr", "4i", 0.1598, 0, 0.9018], ["Sr", "4i", 0.3512, 0, 0.8455], ["Mg", "2a", 0, 0, 0], ["Mg", "4h", 0, 0.2441, 0.5], ["Mg", "4i", 0.2783, 0, 0.2901], ["Mg", "4i", 0.4844, 0, 0.2207], ["H", "4i", 0.0931, 0, 0.5771], ["H", "4i", 0.1291, 0, 0.1684], ["H", "4i", 0.3503, 0, 0.0764], ["H", "4i", 0.3849, 0, 0.6708], ["H", "4i", 0.4122, 0, 0.4231], ["H", "8j", 0.0124, 0.2264, 0.6789], ["H", "8j", 0.0263, 0.2535, 0.9162], ["H", "8j", 0.2452, 0.2588, 0.6193], ["H", "8j", 0.2483, 0.2662, 0.8537]], "relaxed_in": "r²SCAN", "before_relaxation": {"source": "a measured one, of the deuterated compound, from the Crystallography Open Database", "space_group": "C2/m", "cell": {"a": 18.269, "b": 5.671, "c": 11.575, "beta": 128.72}, "sites": [["Sr", "4i", 0.146, 0, 0.413], ["Sr", "4i", 0.161, 0, 0.907], ["Sr", "4i", 0.355, 0, 0.85], ["Mg", "2a", 0, 0, 0], ["Mg", "4h", 0, 0.226, 0.5], ["Mg", "4i", 0.277, 0, 0.292], ["Mg", "4i", 0.498, 0, 0.236], ["H", "4i", 0.094, 0, 0.582], ["H", "4i", 0.118, 0, 0.156], ["H", "4i", 0.359, 0, 0.079], ["H", "4i", 0.386, 0, 0.67], ["H", "4i", 0.406, 0, 0.409], ["H", "8j", 0.01, 0.219, 0.679], ["H", "8j", 0.033, 0.237, 0.922], ["H", "8j", 0.241, 0.248, 0.617], ["H", "8j", 0.244, 0.267, 0.846]]}}, "measured": ["Measured at an unlisted temperature: a = 18.269 Å, b = 5.671 Å, c = 11.575 Å and β = 128.72° (Bertheville et al., Journal of Alloys and Compounds 356, 128, 2003; COD 1531183). That crystal had deuterium in place of hydrogen. That crystal was made under high pressure. The relaxed volume is 1.5% smaller. In the measured cell, the relaxed fractional coordinates put every atom within 0.20 Å of its measured place."], "notes_on_the_results": {"notes": ["DFT reaches this structure both by itself and after a learned potential has taken the relaxation's first steps. Its relaxation looked for no distortion of lower symmetry, except any that an order of spins or orbitals brings. A separate calculation of its harmonic phonons, in the same method, gave an imaginary mode. That may mean that the crystal would distort at 0 K. These values are for the structure as given.", "Through its 10 H, Sr1 shares faces with 2 Sr and 1 Mg, edges with 4 Sr and 4 Mg, and corners with 3 Sr and 3 Mg. Through its 12 H, Sr2 shares faces with 5 Sr and 2 Mg, edges with 1 Sr and 4 Mg, and corners with 5 Sr and 3 Mg. Through its 12 H, Sr3 shares faces with 6 Sr and 6 Mg, an edge with 1 Sr, and corners with 4 Sr. Through its 6 H, each Mg shares faces with 0 to 4 Sr, edges with 1 to 4 Sr and 0 to 2 Mg, and corners with 0 to 4 Sr and 3 to 6 Mg (Mg–H–Mg 123 to 164°).", "The relaxed crystal is itself among the listed phases, one from the Materials Project, and the Materials Project or the COD lists a sample in its space group.", "No moments survive from a start with parallel spins.", "The band gap is indirect, from a point near k = (0.16, 0.56, −0.27) to a point near k = (0.57, 0, −0.53). The least direct gap lies at a point near k = (0.4, 0, −0.38). Here k is in the reciprocal axes of the conventional cell."]}, "run_times": {"relaxation_and_ground_state": ["The learned potential PET-MAD, first guess at the structure, which DFT may not use (39 atoms): 17 s on 4 vCPUs (AMD EPYC).", "r²SCAN single point, 3 runs (39 atoms): from 8 s (24 k-points, spin-polarised) to 11 s (80 k-points) on 16 vCPUs (AMD EPYC), summing to 27 s.", "r²SCAN relaxation, 2 runs (39 atoms, 24 k-points): 11 s (4 steps) and 11 s (5 steps) on 16 vCPUs (AMD EPYC).", "r²SCAN single point with band energies, 3 runs (39 atoms, 24 k-points): from 8 s (bands at 22 k-points) to 18 s (bands at 64 k-points) on 16 vCPUs (AMD EPYC), summing to 42 s.", "Together these used 25 vCPU-minutes."]}}